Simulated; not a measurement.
{"material": "amorphous Ge₃₃Se₃₇S₃₀", "family": "infrared chalcogenide glasses", "design": {"base": "Ge", "second": "S", "second_percent": 30, "third": "Se", "third_percent": 37, "fourth": null, "fourth_percent": 0}, "nominal_atomic_percent": {"Ge": 33.0, "S": 30.0, "Se": 37.0}, "method": "One cell of this glass, which learned potentials quenched from the melt and DFT then relaxed. One cell's values scatter about the glass's. The melts were cooled under a load, which was chosen to bring six trial glasses near their measured densities. So fast a quench leaves more disorder than a real glass has, and the composition may really crystallise or unmix. VASP then calculated the cells in r²SCAN+rVV10 at one k-point, without spin. A cell counts as relaxed if no force is over 0.15 eV/Å. A learned potential proposes how the ions follow a strain or a field, and directions in which it slides are pinned. That can leave one cell's modulus a fifth too high. The moduli are Voigt's averages, an upper bound. Neighbours are counted within 0.4 Å of the sum of their covalent radii but not across four-membered rings, and their means are over the atoms. The mean bond length averages each kind of bond's median. The formation energy is from the elements' crystals and molecules, whose runs had their own cutoff and k-meshes, with no correction. The electrons' responses are plain r²SCAN's. The spectrum is of independent electrons on a finer mesh, with the empty bands raised by HSE06's shift. Tauc's line is fitted where α is 100,000 to 400,000 per cm. The index is at 1550 nm, from that spectrum alone. The index leaves out the defects' absorption, below the Tauc gap or under 0.25 eV in r²SCAN. A nearly gapless cell's index can be a fifth from the others'.", "check_against_measurements": {"summary": "Against measurements on chalcogenide films and glasses, this method's mean error, and its root-mean-square error in a change, were: density 3% low and 4% (32 cases, and 1 with no value); Young's modulus 14% low and 20% (32 cases); index 7% high and 11% (18 cases); dielectric constant κ 4% high and 24% (8 cases, and 2 with no value); Tauc gap 22% low and 29% (27 cases). Over amorphous materials of all sorts, they were 1% high and 2% for 50 bond lengths, and 1% high and 13% for 53 coordination numbers. Between like materials the Tauc gap did no better than predicting no change. There were too few cases to judge dielectric constant κ. No formation energy or thermal conductivity was compared.", "properties": {"density": {"bar": "met", "least_change_taken_as_resolved": "10%"}, "Young's modulus": {"bar": "missed, with an error in a change of 20%, against a bar of 13% and 44% for predicting no change", "least_change_taken_as_resolved": "22%"}, "refractive index": {"bar": "missed, with an error in a change of 11%, against a bar of 3.5% and 22% for predicting no change", "least_change_taken_as_resolved": "13%"}, "mean bond length": {"bar": "missed, with an error in a change of 2.7% among films, against a bar of 2% and 22% for predicting no change", "least_change_taken_as_resolved": "4%"}, "mean coordination number": {"bar": "missed, with an error in a change of 13% (15% among films), against a bar of 10% and 69% for predicting no change", "least_change_taken_as_resolved": "17%"}}, "failed": {"Tauc gap, between like materials": "an error in a change of 29%, against a bar of 9% and 24% for predicting no change"}}, "atoms_in_the_cell": {"Ge": 33, "S": 30, "Se": 37}, "density_g_per_cm3": 3.566, "youngs_modulus_gpa": 17.588, "mean_coordination": 2.66, "mean_bond_length_angstrom": 2.314, "formation_energy_ev_per_atom": -0.216, "bulk_modulus_gpa": 12.95, "shear_modulus_gpa": 6.905, "failures": [], "structure_from_the_learned_potential": {"cubic_cell_side_angstrom": 14.252, "positions_angstrom": {"Ge": [[0.888, 2.521, 12.89], [9.581, 6.247, 4.737], [8.233, 12.001, 3.482], [1.875, 11.841, 7.931], [1.162, 4.199, 6.054], [1.19, 7.446, 4.205], [12.091, 1.183, 10.532], [3.032, 2.437, 3.7], [6.932, 8.781, 4.079], [4.872, 11.675, 4.108], [9.34, 13.957, 0.671], [11.273, 9.073, 6.061], [10.277, 3.336, 4.451], [4.033, 5.408, 4.73], [0.212, 9.609, 6.91], [2.915, 9.079, 11.804], [4.611, 2.326, 1.046], [13.518, 9.901, 12.083], [1.164, 3.747, 9.523], [10.009, 9.457, 12.432], [12.504, 7.222, 14.031], [7.011, 5.592, 12.15], [3.648, 8.662, 2.953], [8.431, 13.869, 11.474], [9.478, 1.198, 7.453], [12.374, 3.716, 1.097], [7.159, 2.058, 13.583], [3.301, 5.51, 11.751], [9.916, 11.795, 6.43], [10.465, 5.528, 12.71], [1.586, 0.374, 10.191], [11.52, 12.511, 12.875], [6.163, 9.252, 12.104]], "S": [[10.599, 10.819, 14.069], [14.053, 2.294, 0.575], [14.04, 4.023, 7.797], [1.545, 0.446, 12.451], [12.494, 6.195, 12.076], [11.341, 0.152, 14.003], [3.174, 10.819, 2.93], [5.194, 1.061, 13.458], [8.632, 9.831, 3.144], [3.378, 7.654, 5.048], [9.032, 1.674, 5.248], [13.672, 12.085, 12.49], [11.61, 11.094, 5.138], [6.752, 7.477, 13.311], [1.877, 7.643, 2.061], [1.274, 2.196, 5.082], [3.092, 10.888, 13.079], [5.034, 2.31, 4.81], [5.716, 10.056, 5.416], [14.231, 5.718, 4.839], [1.89, 5.8, 10.057], [9.007, 5.442, 11.053], [2.379, 9.663, 7.559], [8.052, 12.645, 5.585], [10.646, 3.643, 13.878], [2.94, 1.013, 2.017], [13.762, 9.0, 14.131], [8.457, 1.841, 11.78], [3.087, 7.279, 13.11], [4.697, 9.076, 10.432]], "Se": [[7.134, 13.294, 9.53], [7.793, 12.817, 13.493], [3.208, 4.958, 6.894], [5.156, 10.579, 13.844], [13.738, 3.357, 11.183], [9.421, 9.697, 7.421], [7.546, 7.102, 5.643], [0.92, 9.211, 10.552], [5.706, 7.84, 2.251], [2.92, 2.21, 9.42], [6.096, 4.255, 4.53], [2.867, 4.641, 2.837], [10.208, 12.859, 2.564], [13.847, 0.352, 8.972], [10.91, 13.572, 7.567], [11.156, 7.82, 4.052], [2.0, 13.085, 5.936], [12.074, 2.45, 3.122], [10.795, 2.6, 8.817], [0.2, 9.545, 4.521], [10.025, 7.542, 14.104], [5.35, 5.107, 10.558], [8.238, 1.613, 1.428], [7.195, 0.998, 8.255], [6.243, 12.733, 2.488], [10.519, 12.884, 10.765], [11.625, 9.322, 10.754], [2.958, 12.702, 9.835], [8.155, 9.931, 11.005], [10.639, 4.81, 6.285], [12.846, 8.014, 7.548], [2.673, 3.988, 13.504], [13.113, 5.918, 1.63], [6.932, 4.381, 14.138], [9.137, 4.79, 2.94], [4.296, 13.384, 5.656], [13.78, 11.649, 7.877]]}}, "structure_relaxed_by_dft": {"cubic_cell_side_angstrom": 14.301, "positions_angstrom": {"Ge": [[0.873, 2.404, 12.99], [9.647, 6.205, 4.597], [8.248, 12.071, 3.466], [1.883, 11.772, 8.094], [1.261, 4.212, 6.123], [1.229, 7.472, 4.245], [12.029, 1.087, 10.716], [3.133, 2.508, 3.671], [6.982, 8.891, 3.972], [4.896, 11.746, 4.201], [9.321, 14.055, 0.641], [11.319, 9.007, 5.989], [10.417, 3.274, 4.472], [4.116, 5.474, 4.762], [0.165, 9.62, 6.955], [2.795, 8.962, 11.916], [4.553, 2.595, 0.837], [13.359, 9.944, 12.143], [1.199, 3.67, 9.616], [9.723, 9.252, 12.186], [12.546, 7.182, 14.165], [7.021, 5.828, 12.323], [3.627, 8.808, 2.973], [8.436, 14.047, 11.506], [9.56, 1.132, 7.471], [12.535, 3.658, 1.08], [7.25, 2.278, 13.605], [3.344, 5.408, 11.843], [9.942, 11.732, 6.432], [10.439, 5.557, 13.015], [1.576, 0.254, 10.31], [11.444, 12.439, 12.95], [6.099, 9.543, 11.82]], "S": [[10.42, 10.762, 13.897], [14.063, 2.051, 0.578], [14.159, 3.957, 7.843], [1.599, 0.352, 12.563], [12.304, 6.395, 12.102], [11.327, 0.109, 14.04], [3.091, 10.951, 3.151], [5.266, 1.341, 13.327], [8.739, 9.915, 3.123], [3.436, 7.73, 5.059], [9.219, 1.566, 5.243], [13.64, 12.112, 12.646], [11.677, 11.065, 5.158], [6.727, 7.855, 13.214], [1.866, 7.756, 2.088], [1.422, 2.217, 5.115], [3.03, 10.448, 13.576], [5.062, 2.427, 4.908], [5.79, 10.081, 5.422], [0.049, 5.732, 4.921], [2.038, 5.7, 10.056], [9.008, 5.52, 11.299], [2.313, 9.59, 7.671], [8.088, 12.648, 5.603], [10.915, 3.494, 13.816], [3.069, 1.121, 1.95], [13.624, 9.088, 14.244], [8.542, 1.987, 11.793], [3.099, 7.141, 13.199], [4.429, 9.038, 10.402]], "Se": [[7.181, 13.446, 9.533], [7.753, 12.971, 13.504], [3.299, 5.026, 6.94], [5.113, 11.184, 13.276], [13.842, 3.399, 11.314], [9.436, 9.586, 7.339], [7.538, 7.06, 5.386], [0.749, 9.029, 10.749], [5.679, 8.199, 2.07], [2.923, 2.087, 9.515], [6.181, 4.312, 4.503], [2.917, 4.736, 2.872], [10.181, 12.996, 2.551], [13.865, 0.286, 9.14], [10.937, 13.508, 7.577], [11.235, 7.78, 3.936], [2.083, 13.094, 6.134], [12.273, 2.479, 3.195], [10.897, 2.472, 8.878], [0.196, 9.554, 4.555], [10.21, 7.144, 0.469], [5.438, 5.008, 10.775], [8.237, 1.68, 1.415], [7.277, 1.1, 8.244], [6.219, 12.759, 2.51], [10.533, 13.054, 10.791], [11.624, 9.71, 10.605], [2.927, 12.592, 10.043], [7.886, 10.495, 10.707], [10.612, 4.836, 6.28], [12.873, 7.981, 7.521], [2.601, 3.933, 13.654], [13.711, 5.703, 1.309], [7.069, 4.591, 0.018], [9.278, 4.626, 2.886], [4.357, 13.462, 5.765], [13.827, 11.695, 7.895]]}}, "run_times": ["melt and quench on a learned NEP in LAMMPS, and an anneal on PET-MAD-S 1.6, 6 runs (100 atoms): 1,139 to 1,654 s each on 4 vCPUs (AMD EPYC).", "r²SCAN+rVV10 relaxation in VASP, 6 runs (100 atoms): 539 to 1,708 s each on 16 vCPUs (AMD EPYC, Intel Xeon).", "r²SCAN response to a field in VASP, 4 runs (100 atoms): 2,239 to 3,266 s each on 16 vCPUs (AMD EPYC).", "r²SCAN+rVV10 force constants in VASP, 4 runs (100 atoms): 853 to 1,745 s each on 16 vCPUs (AMD EPYC, Intel Xeon).", "r²SCAN+rVV10 elastic constants in VASP, 6 runs (100 atoms): 886 to 1,622 s each on 16 vCPUs (AMD EPYC, Intel Xeon).", "HSE06 levels in VASP, 4 runs (100 atoms): 123 to 199 s each on 16 vCPUs (AMD EPYC, Intel Xeon).", "r²SCAN optical spectrum in VASP, 4 runs (100 atoms): 491 to 810 s each on 16 vCPUs (AMD EPYC)."]}